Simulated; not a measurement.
{"formula": "CaS", "space_group": "Fm-3m", "property": "point defect", "of": {"defect": "F on S's site"}, "method": {"name": "DD-RSH-CAM supercell at one k-point, with the atoms held where r²SCAN left them after a search in PBEsol, and corrected for its size", "program": "VASP 6.6.1, with our DFT code for the band gap and the permittivities, and pydefect 0.10.1 for the correction", "known_error": "Seventeen donors' levels were 0.19 eV from measured ones on average, but the six deeper than 0.1 eV were 0.4 off and the worst 1.7."}, "notes": ["Charges from +1 to −1 were calculated, in a supercell of 54 atoms whose images lie 12.1 Å apart. There, at one mean-value k-point, away from Γ, VASP relaxed ten defect structures with PBEsol, and then, with r²SCAN, the best at each charge that the defect held. A relaxation stops, often at its first step in the second functional, once it is predicted to gain under 4 meV more in the first or 8 meV in the second, and that gain is counted. One that runs out of steps may have up to 50 meV left. The size correction (after Kumagai and Oba) uses a static permittivity of 10.8.", "Only the nearest neighbours are listed, so longer bonds may be left out.", "A shallow level's depth isn't the hybrid's own, since the model takes its mass and permittivity from the study in r²SCAN.", "The remaining notes are on the crystal's structure and ground state.", "The gap in r²SCAN is typically 20 to 30% too narrow, by our tests."], "caution": "Some of these results are doubtful; see the notes after them.", "structure": {"cell": {"a": 5.696}, "sites": [["Ca", "4a", 0, 0, 0], ["S", "4b", 0.5, 0.5, 0.5]], "relaxed_in": "r²SCAN", "starting_structure": "a measured one from the Crystallography Open Database"}, "values": {"host_band_gap_eV": 4.23, "stable_charges": [1, 0], "transition_levels": [{"charges": "+1/0", "above_valence_band_eV": 4.18, "below_conduction_band_eV": 0.05, "kind": "shallow donor"}]}, "ground_state": {"method": "r²SCAN", "program": "our DFT code", "energy_above_hull_meV_per_atom": 0, "magnetic_order": "none"}, "notes_on_the_results": {"notes": ["VASP then ran DD-RSH-CAM on two of the defect's structures and on the perfect cell, with the atoms held. Those are the states that were stable in r²SCAN or might become so, and the hybrid hasn't tested any other charge. The valence-band top is the perfect cell's highest level, moved by r²SCAN's step from its k-point to the true top, and the gap of 4.2 eV is DD-RSH-CAM's by our DFT code. DD-RSH-CAM's share of exact exchange falls from 100% at short range to 22% at long range, which is the inverse of the crystal's electronic permittivity, and is half way between at 0.4 Å.", "As the Fermi level rises through the gap, the defect's charge goes from +1 to 0. (+1/0) is shallow: no deeper state of its electron was found, and a hydrogen-like model with a calculated band mass of 0.42 free-electron masses binds it by roughly 0.049 eV. No negative state was found to be stable in the gap.", "Counting from the valence-band top, the study from r²SCAN's energies, in HSE06's gap of 3.4 eV, has (+1/0) shallow, about 0.049 eV from the conduction-band bottom by a hydrogen-like model.", "At a charge of +1, it has 3 Ca at 2.46 to 2.49 Å, where S had 6 Ca at 2.85 Å (of which 3 Ca are now 3.41 to 3.44 Å away), and lies 0.6 Å off the site.", "In DD-RSH-CAM some of the charge is in a band at a charge of 0, so that state is left out.", "At a charge of −1 the extra electrons spread widely from each of the search's usual starting structures that settled in PBEsol, whose conduction band lies too low. So three distorted starting structures were relaxed again at a k-point where that band lies 0.29 eV higher. None gave a settled structure with those electrons localised in the gap. A DX centre isn't ruled out.", "These further numbers aren't settled. A state at a charge of 0 isn't counted, since some of the charge is in a band. If it is counted, then by DD-RSH-CAM's own states, at +1 and 0, (+1/0) lies 0.03 eV inside the conduction band. The energy of so spread an electron depends on the cell. At its one k-point, the perfect crystal's lowest empty level lies 0.53 eV above the conduction-band bottom, and the electron gains up to 0.36 eV by exchange with itself."]}, "run_times": {"this_property": ["Our DFT code, r²SCAN DFPT permittivity and Born charges with their ground state (2 atoms, 6×6×6 k-mesh, further k-points of its own for the field's response): 7 s on 4 vCPUs (AMD EPYC).", "Our DFT code, RPA@r²SCAN dielectric matrix at one q-point with its ground state (2 atoms, 2×2×2 k-mesh, 415 empty bands, 150 eV screening cutoff): 2 s on 4 vCPUs (AMD EPYC).", "Our DFT code, DD-RSH-CAM single point (2 atoms, 6×6×6 k-mesh): 5 s on 16 vCPUs (AMD EPYC).", "Our DFT code, r²SCAN single point (2 atoms, 6×6×6 k-mesh): 4 s on 4 vCPUs (AMD EPYC).", "Our DFT code, HSE06 single point (2 atoms, 6×6×6 k-mesh): 4 s on 16 vCPUs (AMD EPYC).", "Our DFT code, r²SCAN single point with band energies (2 atoms, 7×7×7 k-mesh, bands at 4 k-points): 4 s on 4 vCPUs (AMD EPYC).", "Our DFT code, r²SCAN DFPT Γ-point phonons, permittivity and Born charges with their ground state (2 atoms, 6×6×6 k-mesh, further k-points of its own for the field's response): 8 s on 4 vCPUs (AMD EPYC).", "pydefect, finite-size charge corrections, 9 runs: 1 to 3 s each on 4 vCPUs, summing to 18 s.", "Its runs, timed or not, include those on the perfect crystal, and the semilocal search for the defect's structures."]}}